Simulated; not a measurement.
{"formula": "C4H2ClN3O2", "space_group": "Pna2_1", "property": "band gap", "method": {"name": "HSE06, without phonons or spin–orbit coupling, but for the values that name the coupling", "program": "dft", "known_error": ""}, "notes": ["HSE06's band edges were sought on its k-mesh, at points where the ground state's bands lie at or near their edges, and where its own levels pointed to a narrower gap. So a place that symmetry doesn't fix is usually taken from those bands, and is only rough.", "Coordinates of k are in the reciprocal axes of the conventional cell."], "structure": {"cell": {"a": 7.798, "b": 13.115, "c": 5.459}, "sites": [["C", "4a", 0.0694, 0.1331, 0], ["C", "4a", 0.0839, 0.8262, 0.1653], ["C", "4a", 0.1964, 0.9331, 0.4815], ["C", "4a", 0.2173, 0.884, 0.2584], ["H", "4a", 0.0959, 0.7854, -0.0065], ["H", "4a", 0.2025, 0.4794, 0.0597], ["O", "4a", 0.0001, 0.4297, 0.7354], ["O", "4a", 0.1159, 0.3575, 0.4181], ["N", "4a", 0.0498, 0.9244, 0.605], ["N", "4a", 0.0623, 0.1827, 0.7884], ["N", "4a", 0.1217, 0.3913, 0.6276], ["Cl", "4a", 0.2412, 0.6453, 0.6604]], "relaxed_in": "r²SCAN+rVV10", "starting_structure": "a measured one from the Crystallography Open Database"}, "values": {"band_gap_eV": 3.97, "gap_type": "indirect", "valence_top_at": "zone-boundary point k = (0, 0.5, 0.5)", "conduction_bottom_at": "zone-boundary point k = (0.5, 0.5, 0.5)", "least_direct_gap_eV": 4.03, "least_direct_gap_at": "near k = (0.38, 0.47, 0.47)", "band_gap_with_spin_orbit_eV": 3.97}, "ground_state": {"method": "r²SCAN+rVV10", "program": "dft", "energy_above_hull_meV_per_atom": 512, "band_gap_eV": 2.8, "magnetic_order": "none"}, "notes_on_the_results": {"notes": ["Spin–orbit coupling doesn't change the gap in r²SCAN on this structure, and so is taken not to change HSE06's.", "The remaining notes are on the crystal's structure and ground state.", "Its volume ends 8% smaller than in the measured structure from which it began. The calculation leaves out thermal and zero-point expansion."]}, "run_times": {"this_property": ["HSE06 single point with band energies (48 atoms, 30 k-points, bands at 8 k-points): 1.8 min on 32 vCPUs (Intel Xeon).", "r²SCAN single point (48 atoms, 24 k-points): 39 s on 4 vCPUs (Intel Xeon).", "r²SCAN single point (48 atoms, 105 k-points): 17 s on 16 vCPUs (AMD EPYC).", "r²SCAN single point with band energies, 5 runs (48 atoms, 24 k-points): from 12 s (bands at 16 k-points) to 27 s (bands at 24 k-points) on 16 vCPUs, summing to 92 s.", "r²SCAN+SOC single point with band energies (48 atoms, 24 k-points, with a search for the band edges over many further k-points): 91 s on 16 vCPUs (AMD EPYC).", "Together these used 1.9 vCPU-hours.", "Of these, the runs added for a study of the band edges with spin–orbit coupling (methods run: r²SCAN, r²SCAN+SOC) used 56 vCPU-minutes.", "A calculation may also rest on runs that weren't added for it."]}}